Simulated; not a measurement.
{"material": "amorphous Ti₅₀Zr₅₀ oxide", "family": "amorphous high-κ oxides", "design": {"base": "Zr", "second": "Ti", "second_percent": 50, "third": null, "third_percent": 0, "fourth": null, "fourth_percent": 0, "nitrogen": 0}, "nominal_atomic_percent": {"O": 66.67, "Ti": 16.67, "Zr": 16.67}, "method": "One cell of this glass, which learned potentials quenched from the melt and DFT then relaxed. One cell's values scatter about the glass's. Springs kept the hot anions from pairing. So fast a quench leaves more disorder than a real glass has, and the composition may really crystallise or unmix. VASP then calculated the cells in r²SCAN+rVV10 at one k-point, without spin. A cell counts as relaxed if no force is over 0.15 eV/Å. A learned potential proposes how the ions follow a strain or a field, and directions in which it slides are pinned. That can leave one cell's modulus a fifth too high. The moduli are Voigt's averages, an upper bound. Neighbours are counted within 1.32 times the cation's usual distance to its three nearest anions, and their means are over the cations. The mean bond length averages each kind of bond's median. The formation energy is from the elements' crystals and molecules, whose runs had their own cutoff and k-meshes, with no correction. The electrons' responses are plain r²SCAN's. The spectrum is of independent electrons on a finer mesh, with the empty bands raised by HSE06's shift. Tauc's line is fitted where α is 30,000 to 200,000 per cm, and no gap is given where it ends well below the cells' lowest transitions. The index is at 633 nm, from ε∞ in a finite field, with that spectrum's dispersion.", "check_against_measurements": {"summary": "Against measurements on dense films and bulk glasses of oxides and oxynitrides, this method's mean error, and its root-mean-square error in a change, were: density 1% low and 5% (45 cases); Young's modulus 18% low and 21% (29 cases); index 1% high and 3% (34 cases); dielectric constant κ 3% low and 37% (76 cases); Tauc gap 13% low and 23% (31 cases, and 1 with no value). Over amorphous materials of all sorts, they were 1% high and 2% for 50 bond lengths, and 1% high and 13% for 53 coordination numbers. No formation energy or thermal conductivity was compared.", "properties": {"density": {"bar": "met", "least_change_taken_as_resolved": "12%"}, "Young's modulus": {"bar": "missed, with an error in a change of 21% (23% among films), against a bar of 11% and 64% for predicting no change", "least_change_taken_as_resolved": "26%"}, "refractive index": {"bar": "missed, with an error in a change of 4.1% among films, against a bar of 3.5% and 19% for predicting no change", "least_change_taken_as_resolved": "7%"}, "dielectric constant κ": {"bar": "missed, with an error in a change of 37% (45% among films), against a bar of 15% and 90% for predicting no change", "least_change_taken_as_resolved": "57%"}, "Tauc gap": {"bar": "missed, with an error in a change of 23%, against a bar of 9% and 39% for predicting no change", "least_change_taken_as_resolved": "26%"}, "mean bond length": {"bar": "missed, with an error in a change of 2.7% among films, against a bar of 2% and 22% for predicting no change", "least_change_taken_as_resolved": "4%"}, "mean coordination number": {"bar": "missed, with an error in a change of 13% (15% among films), against a bar of 10% and 69% for predicting no change", "least_change_taken_as_resolved": "17%"}}}, "known_limit": "In the comparison with measurements, five of nine films with much La or Zr had a calculated κ of 1.6 to 1.8 times the measured one, though two of LaLuO₃ had a third too little. So a rise in κ that comes from adding either may not be real.", "atoms_in_the_cell": {"O": 68, "Ti": 17, "Zr": 17}, "density_g_per_cm3": 4.789, "youngs_modulus_gpa": 144.75, "mean_coordination": 6.029, "mean_bond_length_angstrom": 2.036, "formation_energy_ev_per_atom": -3.489, "static_dielectric_constant": 26.956, "refractive_index": 2.312, "tauc_gap_ev": 4.356, "bulk_modulus_gpa": 129.083, "shear_modulus_gpa": 55.117, "electronic_dielectric_constant": 5.09, "hse06_gap_between_levels_at_gamma_ev": 4.384, "failures": [], "structure_from_the_learned_potential": {"cubic_cell_side_angstrom": 10.612, "positions_angstrom": {"O": [[1.709, 3.29, 0.228], [0.724, 5.582, 7.378], [7.544, 4.124, 10.021], [6.598, 3.108, 1.579], [2.097, 4.782, 4.585], [3.95, 5.379, 2.825], [6.31, 8.767, 5.671], [1.248, 7.055, 4.558], [4.306, 10.107, 7.423], [8.784, 9.317, 5.283], [10.193, 4.187, 4.966], [6.905, 6.022, 5.569], [6.517, 3.381, 7.279], [2.996, 7.726, 2.233], [10.342, 4.85, 10.53], [5.41, 5.219, 0.801], [1.233, 0.566, 0.23], [3.586, 9.873, 4.994], [5.552, 5.19, 8.581], [2.627, 1.312, 8.644], [7.354, 0.946, 6.334], [3.989, 2.381, 1.817], [4.393, 7.064, 4.663], [0.6, 9.591, 4.356], [1.935, 6.288, 9.677], [5.138, 10.275, 2.316], [8.259, 1.939, 9.007], [6.594, 5.274, 3.083], [10.19, 0.253, 2.416], [7.617, 3.317, 4.795], [0.848, 2.599, 2.754], [9.656, 2.235, 0.72], [4.404, 2.345, 6.598], [6.28, 7.931, 2.464], [7.987, 6.586, 8.262], [9.422, 10.258, 9.651], [0.342, 2.568, 8.484], [9.16, 6.993, 3.033], [4.052, 7.742, 10.461], [0.512, 8.309, 1.691], [10.596, 1.242, 5.064], [1.441, 10.241, 7.017], [1.623, 9.144, 9.469], [2.808, 7.393, 7.369], [6.286, 0.467, 9.075], [3.126, 4.385, 8.547], [9.76, 0.665, 7.275], [1.014, 5.481, 2.137], [1.778, 2.852, 6.394], [10.137, 7.44, 9.891], [8.991, 4.084, 7.409], [3.807, 10.398, 0.031], [4.294, 4.838, 6.166], [10.171, 8.384, 7.129], [2.869, 1.655, 4.495], [9.385, 6.474, 5.508], [4.826, 2.613, 9.696], [8.697, 9.064, 1.206], [5.201, 7.802, 8.035], [7.725, 9.135, 8.009], [5.676, 0.932, 4.526], [4.975, 3.5, 4.227], [7.734, 10.084, 3.292], [6.473, 8.827, 10.569], [9.035, 4.588, 2.125], [2.414, 10.608, 2.501], [8.002, 6.52, 0.508], [7.485, 0.662, 0.911]], "Ti": [[5.015, 3.76, 2.295], [5.312, 5.525, 4.721], [3.134, 3.517, 5.324], [0.504, 5.696, 5.568], [6.997, 10.278, 4.962], [0.952, 0.992, 3.483], [6.296, 2.49, 5.586], [0.098, 3.543, 1.344], [2.218, 6.256, 3.236], [7.578, 4.726, 8.238], [9.301, 0.423, 0.778], [6.735, 9.528, 1.758], [10.487, 9.951, 5.974], [4.727, 3.602, 8.078], [3.967, 0.336, 3.522], [7.351, 4.928, 1.12], [7.963, 0.461, 8.098]], "Zr": [[3.887, 6.387, 8.873], [3.044, 1.717, 0.043], [0.72, 0.47, 8.849], [8.306, 8.235, 9.776], [9.606, 8.954, 3.185], [8.432, 5.162, 4.153], [8.035, 7.662, 6.514], [10.081, 6.535, 1.191], [0.96, 7.594, 8.382], [1.114, 4.371, 9.151], [4.807, 6.95, 1.665], [10.286, 2.702, 6.534], [3.056, 0.803, 6.567], [4.262, 8.346, 6.238], [2.188, 9.196, 0.873], [6.766, 2.148, 10.319], [5.016, 9.493, 9.282]]}}, "structure_relaxed_by_dft": {"cubic_cell_side_angstrom": 10.618, "positions_angstrom": {"O": [[1.706, 3.274, 0.232], [0.71, 5.58, 7.382], [7.554, 4.111, 10.039], [6.604, 3.091, 1.593], [2.119, 4.812, 4.601], [3.969, 5.381, 2.799], [6.3, 8.794, 5.643], [1.213, 7.069, 4.525], [4.279, 10.114, 7.443], [8.787, 9.318, 5.293], [10.214, 4.203, 4.963], [6.883, 6.049, 5.556], [6.511, 3.365, 7.302], [3.016, 7.725, 2.2], [10.368, 4.855, 10.543], [5.432, 5.183, 0.801], [1.219, 0.565, 0.24], [3.617, 9.934, 4.979], [5.565, 5.175, 8.591], [2.62, 1.325, 8.656], [7.353, 0.95, 6.34], [4.002, 2.337, 1.858], [4.34, 7.054, 4.66], [0.613, 9.617, 4.381], [1.952, 6.286, 9.646], [5.171, 10.301, 2.321], [8.271, 1.93, 9.018], [6.61, 5.252, 3.077], [10.213, 0.248, 2.421], [7.638, 3.324, 4.821], [0.841, 2.607, 2.767], [9.65, 2.239, 0.731], [4.397, 2.346, 6.61], [6.263, 7.93, 2.466], [7.987, 6.589, 8.273], [9.424, 10.258, 9.658], [0.32, 2.577, 8.477], [9.164, 6.99, 3.044], [4.084, 7.711, 10.398], [0.512, 8.313, 1.706], [10.572, 1.254, 5.067], [1.429, 10.252, 7.032], [1.619, 9.153, 9.48], [2.792, 7.42, 7.334], [6.29, 0.459, 9.091], [3.133, 4.361, 8.541], [9.753, 0.665, 7.288], [1.032, 5.494, 2.141], [1.763, 2.86, 6.396], [10.153, 7.442, 9.904], [8.964, 4.088, 7.407], [3.808, 10.387, 0.026], [4.305, 4.853, 6.192], [10.163, 8.389, 7.139], [2.846, 1.677, 4.501], [9.369, 6.472, 5.534], [4.836, 2.606, 9.731], [8.709, 9.052, 1.214], [5.216, 7.793, 7.976], [7.716, 9.137, 8.022], [5.705, 0.967, 4.518], [4.973, 3.521, 4.245], [7.76, 10.076, 3.288], [6.478, 8.822, 10.578], [9.055, 4.584, 2.134], [2.423, 0.011, 2.5], [8.01, 6.506, 0.508], [7.509, 0.644, 0.916]], "Ti": [[5.028, 3.749, 2.307], [5.292, 5.531, 4.728], [3.119, 3.527, 5.345], [0.495, 5.723, 5.572], [7.007, 10.3, 4.946], [0.962, 1.005, 3.512], [6.301, 2.498, 5.599], [0.091, 3.546, 1.356], [2.236, 6.271, 3.237], [7.564, 4.741, 8.27], [9.337, 0.42, 0.783], [6.767, 9.511, 1.753], [10.471, 9.97, 5.993], [4.736, 3.566, 8.106], [3.987, 0.391, 3.476], [7.364, 4.916, 1.142], [7.96, 0.453, 8.104]], "Zr": [[3.893, 6.38, 8.801], [3.051, 1.707, 0.053], [0.708, 0.487, 8.856], [8.315, 8.224, 9.786], [9.637, 8.953, 3.196], [8.44, 5.172, 4.163], [8.01, 7.674, 6.516], [10.081, 6.537, 1.196], [0.958, 7.61, 8.384], [1.135, 4.368, 9.158], [4.818, 6.945, 1.61], [10.256, 2.721, 6.539], [3.041, 0.806, 6.562], [4.256, 8.378, 6.2], [2.17, 9.209, 0.875], [6.788, 2.123, 10.342], [5.02, 9.474, 9.269]]}}, "run_times": ["melt and quench on the learned potential PET-MAD-S 1.6, 6 runs (102 atoms): 3,367 to 4,287 s each on 4 vCPUs (Intel Xeon).", "r²SCAN+rVV10 relaxation in VASP, 6 runs (102 atoms): 402 to 1,839 s each on 16 vCPUs (AMD EPYC, Intel Xeon).", "r²SCAN response to a field in VASP, 4 runs (102 atoms): 1,208 to 2,189 s each on 16 vCPUs (AMD EPYC, Intel Xeon).", "r²SCAN+rVV10 force constants in VASP, 4 runs (102 atoms): 797 to 1,094 s each on 16 vCPUs (AMD EPYC, Intel Xeon).", "r²SCAN+rVV10 elastic constants in VASP, 6 runs (102 atoms): 979 to 1,944 s each on 16 vCPUs (AMD EPYC, Intel Xeon).", "HSE06 levels in VASP, 4 runs (102 atoms): 233 to 377 s each on 16 vCPUs (AMD EPYC, Intel Xeon).", "r²SCAN optical spectrum in VASP, 4 runs (102 atoms): 626 to 761 s each on 16 vCPUs (AMD EPYC, Intel Xeon)."]}